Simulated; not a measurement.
{"film": "amorphous Ga–Zn oxide (Ga:Zn = 1:5)", "defect": "one H in an oxygen vacancy", "method": "Plane-wave PAW DFT in VASP 6.6.1, with the potentials In_d, Ga_d_GW, Zn, O and H, at 450 eV, in a periodic amorphous cell of about 72 metal atoms, made self-consistent at the one k-point (¼, ¼, ¼). Each run begins with a rough one in PBEsol, which in a charged cell gives a BRMIX warning, as it starts from neutral atoms. Every run is a single point at a structure that r²SCAN relaxed in our DFT code, in a cell that a learned potential had quenched. A defect's structure is a minimum from a search about one site. It needn't be the lowest there, nor its charge the stable one. The cell has one defect for about 100 O, and a uniform background cancels any charge. Its O are matched to the perfect film's by the least movement, which also names any vacant site, and a distance from the defect is from the nearest of that site and its H. r²SCAN and LAK are meta-GGAs, and HSE06 is a screened hybrid. A quadrupole coupling, as NMR sees it, is C_Q = eQV_zz/h, where V_zz is the largest principal value in size of the electric field gradient at the nucleus, with the atoms at rest and no spin. η is that tensor's asymmetry, from 0 to 1, and near 1 the sign of C_Q means little. Q is 2.85783 for ²H, −25.58 for ¹⁷O, 772 for ¹¹⁵In, 107 for ⁷¹Ga and 122 for ⁶⁷Zn, in mb (Pyykkö, Mol. Phys. 116, 1328, 2018), the last good to 8%. The cores are frozen, so their polarisation is left out. The atoms described are any H, any hydroxyl's O, the nearest metal to any H on metal and, where electrons are trapped, the nearby metal or pair of metals whose spheres gain most s electrons in r²SCAN. Beside an H, those must also match the metals that hold the electrons in our DFT code. If that leaves no O or no metal, the most changed one is added, which is that within 4 Å whose 1s level the defect moves most, up or down. In, Ga and Zn count as bonded to O within 2.65, 2.35 and 2.5 Å, and to H within 2.45, 2.2 and 2.25, and H to O within 1.3.", "film's_making": "The film is modelled by 7 cubic, periodic and stoichiometric cells of 150 atoms, with no surface and no hydrogen of their own. A learned potential cooled each from a melt, at 30 K/ps from 1,900 to 700 K, at no pressure. Most compositions were cooled more slowly, but those like this one then tend to crystallise. 1 more of this film's cells was dropped for beginning to crystallise. r²SCAN relaxed the cells to zero pressure, though a cube keeps a shear stress of about 1 GPa, and aged them: it put a vacancy (neutral, and +2) or a proton at each O, or a hydride beside each metal atom, relaxed, undid that and relaxed again, and kept any form that was over 0.04 eV lower with no O–O or metal–metal bond. A wider search can still find lower ones. A sputtered or ALD film isn't made so, and its structure may differ.", "known_errors": "Against PySCF's r²SCAN with all electrons in 11 small molecules, the gradients at In, Ga and Zn were on average 10 to 12% too small with the usual potentials, and 2 to 4% with semicore ones, which free the next s and p shells. With either they were about 4% too small at O, and 3% too large at H. In four cells of amorphous InGaZnO₄, semicore potentials raised In's by 10%, Ga's by 9% and Zn's by 4%. No value here is corrected for that. In five defects' cells with the usual potentials, a cutoff of 600 eV or four k-points moved an element's in r²SCAN by under 1% on average. No larger cell was tried, and no second code has repeated a film.", "lab_check": "Against seven measured couplings of Zn, Ga and O in crystalline oxides and hydroxides, r²SCAN's median miss was 20%, which misses our bar of 15%, LAK's 20% and HSE06's 18%. r²SCAN's were 20 to 26% too small at three Ga, 43% at the one Zn, and up to 17% too large at three O. With semicore potentials, which we tried afterwards, its median miss was 18%. We found none at In or H, or in a film.", "series": "Quadrupole couplings: single H atoms in oxygen vacancies in amorphous Ga–Zn oxide (Ga:Zn = 1:5)", "cell": {"name": "cell 2, site 142, from a later search", "atoms_with_no_defect": "Ga12 Zn60 O78", "side_Å": 12.43, "film's_density_g/cm³": 5.27}, "charge": "−1", "hydrogen_is": "H on metal", "metals_about_the_vacant_site_in_the_perfect_film": "Zn4", "atoms_within_4_Å_of_the_defect_or_described_below,_by_their_numbers_in_this_cell,_xyz_in_Å": "the vacant site: -1.03 -0.97 -1.32; H 149: 0.00 0.00 0.00; Zn 55: -1.14 -2.27 -2.33; Zn 29: -1.09 0.26 -2.43; Zn 36: 0.62 -1.56 -0.04; Zn 21: -2.62 -0.68 -0.73; Zn 38: 1.45 0.88 0.34; O 78: 2.33 -0.81 0.57; O 143: 0.60 -2.98 -1.52; O 95: -1.17 2.12 1.31; O 125: -2.51 -1.31 1.16; Zn 60: -2.33 0.62 1.72; O 134: -0.99 2.14 -1.81; O 87: -2.52 -3.55 -1.86; O 114: 0.44 0.26 -3.68; O 138: 2.14 2.09 -1.07; O 121: -4.20 -1.25 -1.83; O 142: 1.75 1.96 1.89; O 102: 0.18 -3.13 1.06; Zn 70: -2.27 2.46 -0.28; O 112: -2.40 0.33 -4.14; O 104: -1.15 -2.67 -4.37; O 110: -3.57 1.03 0.13; Ga 5: 0.30 3.06 1.84; Zn 47: 0.62 3.29 -1.33; Zn 19: -1.41 -2.74 1.92; Zn 57: 2.01 1.20 -2.91; Zn 40: 0.35 -1.44 -4.78; Zn 30: -4.08 0.42 -3.15; Ga 7: -4.07 -3.01 -2.61; Ga 1: 0.57 -4.39 -0.21", "about_this_form": ["A wider search in r²SCAN has since found a lower form at this site and charge.", "Its H is bonded as at charge +1, and metals nearby trap the two further electrons. Except in Ga-rich films with no In, such forms nearly always lie over their site's form at +1 in HSE06, even with the Fermi level at the conduction edge."], "nuclei": [{"nucleus": "²H of atom 149", "is": "an H on metal", "neighbours_(and_how_many_O_each_metal_has)": "Zn at 1.68 Å (3 O), Zn at 1.73 Å (3 O); nearest O at 2.53 and 2.75 Å", "C_Q_MHz": {"r²SCAN": -0.039, "LAK": -0.04, "HSE06": -0.04}, "η": {"r²SCAN": 0.65, "LAK": 0.63, "HSE06": 0.67}}, {"nucleus": "¹⁷O of atom 78", "is": "the most changed O within 4 Å", "neighbours_(and_how_many_O_each_metal_has)": "Zn at 1.92 Å (3 O), Zn at 1.92 Å (5 O), Zn at 1.95 Å (4 O), Zn at 1.96 Å (3 O)", "from_the_defect_Å": 2.53, "in_the_perfect_film": "Zn at 1.84 Å (3 O), Zn at 1.90 Å (4 O), Zn at 2.06 Å (4 O), Zn at 2.08 Å (5 O)", "moved_from_there_Å": 0.37, "in_the_perfect_film_in_r²SCAN": {"C_Q_MHz": 1.48, "η": 0.6}, "C_Q_MHz": {"r²SCAN": -1.37, "LAK": -1.35, "HSE06": -1.36}, "η": {"r²SCAN": 0.3, "LAK": 0.47, "HSE06": 0.19}}, {"nucleus": "⁶⁷Zn of atom 36", "is": "the nearest metal to an H on metal", "neighbours": "O at 1.96, 1.96 and 2.05 Å; H at 1.68 Å; nearest metal Zn at 2.61 Å", "from_the_defect_Å": 1.68, "in_the_perfect_film": "O at 1.90, 1.95, 1.98 and 2.08 Å; nearest metal Zn at 2.81 Å", "moved_from_there_Å": 0.3, "in_the_perfect_film_in_r²SCAN": {"C_Q_MHz": 27.0, "η": 0.41}, "C_Q_MHz": {"r²SCAN": -21.2, "LAK": -21.5, "HSE06": -22.0}, "η": {"r²SCAN": 0.78, "LAK": 0.77, "HSE06": 0.77}}, {"nucleus": "⁶⁷Zn of atom 29", "is": "a metal with a share of the trapped electrons", "neighbours": "O at 1.97, 1.98 and 2.16 Å; nearest metal Zn at 2.48 Å", "from_the_defect_Å": 1.66, "in_the_perfect_film": "O at 1.91, 1.93, 1.95 and 2.05 Å; nearest metal Zn at 2.67 Å", "moved_from_there_Å": 0.31, "s_electrons_gained_in_r²SCAN": 0.08, "in_the_perfect_film_in_r²SCAN": {"C_Q_MHz": 17.2, "η": 0.19}, "C_Q_MHz": {"r²SCAN": 19.7, "LAK": 20.4, "HSE06": 21.0}, "η": {"r²SCAN": 0.78, "LAK": 0.83, "HSE06": 0.84}}, {"nucleus": "⁶⁷Zn of atom 21", "is": "a metal with a share of the trapped electrons", "neighbours": "O at 1.99, 2.01 and 2.13 Å; nearest metal Zn at 2.48 Å", "from_the_defect_Å": 1.72, "in_the_perfect_film": "O at 1.95, 1.95, 1.96 and 2.06 Å; nearest metal Zn at 2.73 Å", "moved_from_there_Å": 0.29, "s_electrons_gained_in_r²SCAN": 0.06, "in_the_perfect_film_in_r²SCAN": {"C_Q_MHz": 22.2, "η": 0.21}, "C_Q_MHz": {"r²SCAN": 17.9, "LAK": 18.8, "HSE06": 18.7}, "η": {"r²SCAN": 0.71, "LAK": 0.71, "HSE06": 0.73}}], "other_atoms_within_4_Å": {"columns": "the atom (and its neighbours), its distance from the defect in Å, C_Q in MHz in the perfect film in r²SCAN, the same here in r²SCAN, LAK and HSE06, and η here in r²SCAN", "rows": ["Zn 55 (3 O, was 4 O) 1.65 14.7 -12.0 -12.3 -12.4 0.52", "Zn 38 (3 O and 1 H, was 3 O) 1.73 58.9 -17.5 -17.7 -18.0 0.89", "O 143 (GaZn3) 2.59 -2.23 -3.13 -2.93 -3.22 0.41", "O 95 (GaZn2) 2.75 -4.41 -4.88 -4.55 -5.06 0.96", "O 125 (Zn4) 2.91 1.78 -1.98 -1.84 -2.06 0.57", "Zn 60 (4 O) 2.96 31.0 32.0 32.5 32.4 0.25", "O 134 (Zn4) 2.97 -1.61 -1.89 -1.74 -1.93 0.69", "O 87 (GaZn2) 3.02 -3.60 3.43 -3.19 3.57 0.94", "O 114 (Zn4) 3.04 -2.26 -1.91 -1.83 -1.98 0.50", "O 138 (GaZn3) 3.18 -3.29 -3.49 -3.39 -3.58 0.66", "O 121 (Ga2Zn2) 3.23 2.46 2.40 2.32 2.51 0.78", "O 142 (GaZn2) 3.24 4.71 4.75 4.33 4.97 0.66", "O 102 (GaZn2) 3.31 4.03 3.91 3.72 4.04 0.78", "Zn 70 (4 O) 3.36 -15.6 -14.3 -14.6 -15.1 0.53", "O 112 (Zn4) 3.40 5.17 4.73 4.44 4.90 0.55", "O 104 (GaZn3) 3.49 -2.79 -2.88 -2.73 -2.99 0.84", "O 110 (Zn4) 3.54 -2.90 -3.16 -3.01 -3.20 0.53", "Ga 5 (4 O) 3.58 10.4 11.1 11.1 11.7 0.43", "Zn 47 (4 O) 3.60 -14.2 -13.9 -14.1 -14.3 0.82", "Zn 19 (4 O) 3.63 -25.7 26.6 27.0 27.1 0.84", "Zn 57 (4 O) 3.73 21.2 17.0 17.4 17.1 0.80", "Zn 40 (4 O) 3.75 22.6 20.3 20.7 20.5 0.46", "Zn 30 (4 O) 3.81 -31.7 -32.9 -33.3 -34.5 0.84", "Ga 7 (4 O) 3.88 29.7 28.6 28.6 29.6 0.68", "Ga 1 (4 O) 3.93 21.0 24.7 24.8 25.5 0.49"]}, "run_times": ["r²SCAN ground state, with core levels and field gradients, in VASP, 2 runs (150 atoms): 432 to 541 s each on 16 vCPUs (AMD EPYC).", "LAK ground state, with core levels and field gradients, in VASP (150 atoms): 1,039 s on 16 vCPUs (AMD EPYC).", "HSE06 ground state, with core levels and field gradients, in VASP (150 atoms): 3,101 s on 16 vCPUs (AMD EPYC)."]}